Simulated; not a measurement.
{"molecule": "ZnMe(SiH3)", "what": "The cross section and rate for the ionisation of methyl(silyl)zinc by electrons, with its polarisability, in the gas", "formula": "CH6SiZn", "ligands": {"Me": "methyl", "SiH3": "silyl"}, "about": "Each species is calculated as one molecule in vacuum, in its lowest form found. Molecules are chosen to fill series, and some have never been made.", "series": ["The ions of MMe(SiH3), in the gas", "The ions of Zn(SiH3)X, in the gas", "The ions of ZnMeX, in the gas", "The ions of ZnMe₂₋ₙ(SiH3)ₙ, in the gas"], "method": {"structure": "The lowest form found of the neutral, a singlet, from starts that the learned potential OrbMol-v2 proposed. It was relaxed in ωB97X-D3(BJ), in PySCF.", "cross_section": "The binary-encounter-Bethe (BEB) model of Kim and Rudd (Phys. Rev. A 50, 3954), a formula with no fitted constant, on the binding and kinetic energies of Hartree–Fock orbitals from PySCF 2.15.1. Those are in def2-TZVP. The level with the largest share (97%) of the orbital that ωB97X-D3(BJ)'s ion lacks is moved to ωB97M-V's vertical ionisation energy, as is any that lies above that, and the others keep Hartree–Fock's energies, which are often too deep. The rates depend strongly on those levels, so they're rougher than the peak. It's the total over all the ions that a collision gives, but leaves out excitation followed by autoionisation. Orbitals of like energies are listed together. Atoms beyond Ne have that basis uncontracted, and SBKJC core potentials, after Huo and Kim (Chem. Phys. Lett. 319, 576). Ionisation from those cores is left out.", "on_G₀W₀'s_levels": "The same sum, on ωB97X-D3(BJ)'s orbitals in that basis, with their binding energies from PySCF's G₀W₀ (density-fitted, by analytic continuation), and with no level moved. Each estimates a band of the photoelectron spectrum, without spin–orbit coupling, though beyond about 20 eV a real band often breaks up into satellites. Levels that DFT puts deeper than 40 eV only keep DFT's energies, and are marked so. A level's make-up is Löwdin's, in the free atoms' orbitals.", "dipole_and_polarisability": "ωB97M-V without its VV10 term, in PySCF, with all electrons in x2c-TZVPPall and diffuse functions. The polarisability is the electronic part alone, from the dipole in small static fields."}, "checks_against_measurements": ["On 13 measured peak cross sections of main-group molecules (etchants, CO2 and halides of Si, Ga, Ge and Sn), BEB on Hartree–Fock's levels is off by a mean of 1.54 Å² (20.6%), and it misses the limits that were set beforehand (20% in values, 50% in their differences, and 85% of those with the right sign). Its mean signed error is -9.8%, and its largest is 3.71 Å². Its differences between related molecules are 38% off, and 10 of the 11 that are clearly not zero have the right sign. On those 13, BEB on G₀W₀'s levels is off by 22.7%, and misses the limits too. On 7 more (alcohols, oxides of nitrogen and C2H2), which are too few to judge, the two are off by 12.5% and 20.6%, or 16.1% and 19.5% with a rough value for SiMe4.", "The rates, and the cross sections away from the peak, aren't checked.", "On 240 measured photoelectron bands up to 20 eV, of 50 small closed-shell molecules with no metal (matched in order), G₀W₀ is off by a mean of 0.24 eV (1.6%) and at most 1.0 eV, which passes the limit of 3% that was set beforehand. On 58 measured first bands of closed shells, many with heavy atoms, G₀W₀ is off by a mean of 0.15 eV (1.3%) and at most 0.5 eV, which passes the limit of 3% that was set beforehand. Radicals' aren't checked.", "On 16 measured polarisabilities (of hydrides, halides, three metallocenes and OsO4), ωB97M-V is off by a mean of 0.31 Å³ (3.6%), which passes the limit of 6% that was set beforehand, as do its trends. It had no case like this one, so this counts as unchecked."], "vertical_ionisation_energy_eV": {"ωB97M-V": 9.16, "PBE0-D3(BJ)": 8.96, "r²SCAN-D4": 8.91, "B2GP-PLYP-D3(BJ)": 9.04, "CCSD(T)": 9.15}, "Hartree–Fock_orbitals_[binding_eV,kinetic_eV,electrons]": [[9.4, 21.3, 2, "moved to the ionisation energy"], [11.7, 26.9, 2], [12.7, 14.8, 4], [14.3, 28.2, 4], [18.9, 22.5, 2], [21.3, 262.3, 2], [21.6, 300.5, 8], [24.8, 45.5, 2], [106.2, 151.2, 6], [158.5, 79.2, 2], [304.4, 435.9, 2]], "BEB_cross_section_Å²": {"10 eV": 0.171, "12 eV": 0.616, "15 eV": 2.0, "20 eV": 4.53, "30 eV": 7.85, "50 eV": 10.2, "70 eV": 10.5, "100 eV": 10.0, "200 eV": 7.9, "500 eV": 4.79, "1000 eV": 2.98}, "its_peak": {"eV": 67, "Å²": 10.5}, "BEB_rate_coefficient_for_Maxwellian_electrons_m³_per_s": {"kT = 2 eV": {"value": 3.6e-16, "with_the_methods'_highest_and_lowest_ionisation_energies": [3.6e-16, 4.1e-16]}, "kT = 3 eV": {"value": 2.7e-15, "with_the_methods'_highest_and_lowest_ionisation_energies": [2.7e-15, 2.9e-15]}, "kT = 5 eV": {"value": 1.7e-14, "with_the_methods'_highest_and_lowest_ionisation_energies": [1.7e-14, 1.7e-14]}, "kT = 10 eV": {"value": 8e-14, "with_the_methods'_highest_and_lowest_ionisation_energies": [8e-14, 8.2e-14]}}, "on_G₀W₀'s_levels": {"G₀W₀_levels_[binding_eV,kinetic_eV,electrons,make-up]": [[9.2, 23.2, 2, "41% Si 3p, 39% C 2p"], [11.5, 33.1, 2, "36% Zn 4s, 34% C 2p"], [12.2, 16.2, 4, "58% H 1s, 38% Si 3p"], [13.6, 35.4, 4, "56% C 2p, 38% H 1s"], [16.6, 242.5, 2, "79% Zn 3d"], [17.0, 298.5, 8, "98% Zn 3d"], [17.7, 43.8, 2, "47% Si 3s, 35% H 1s"], [21.8, 37.8, 2, "52% C 2s, 40% H 1s"], [90.5, 150.6, 6, "100% Zn 3p", "DFT's"], [137.8, 78.8, 2, "99% Zn 3s", "DFT's"], [278.7, 435.5, 2, "99% C 1s", "DFT's"]], "BEB_cross_section_Å²": {"10 eV": 0.149, "12 eV": 0.592, "15 eV": 2.17, "20 eV": 4.83, "30 eV": 8.32, "50 eV": 10.8, "70 eV": 11.1, "100 eV": 10.7, "200 eV": 8.6, "500 eV": 5.29, "1000 eV": 3.32}, "its_peak": {"eV": 68, "Å²": 11.1}, "BEB_rate_coefficient_for_Maxwellian_electrons_m³_per_s": {"kT = 2 eV": 3.7e-16, "kT = 3 eV": 2.8e-15, "kT = 5 eV": 1.7e-14, "kT = 10 eV": 8.5e-14}, "agreement": "Its first level, at 9.23 eV, is 1% above ωB97M-V's vertical ionisation energy. Its peak is 6% above that on Hartree–Fock's levels, and its rate at kT = 3 eV is 5% above theirs."}, "in_ωB97M-V": {"dipole_moment_D": 0.89, "mean_polarisability_Å³": 10.9}, "atoms_in_ωB97X-D3(BJ)_Å": "Zn 0.000 0.000 0.000; C 0.562 0.685 1.738; H -0.300 0.888 2.380; H 1.202 -0.034 2.258; H 1.125 1.617 1.633; Si -0.679 -0.828 -2.107; H -1.961 -1.584 -2.027; H -0.889 0.263 -3.100; H 0.327 -1.755 -2.698", "run_times": ["ωB97X-D3(BJ) relaxations of a neutral species, with its vibrations, and its single points in four functionals and with spin–orbit coupling, and its ions at that structure, its Hartree–Fock orbitals and its dipole in small fields, in PySCF (9 atoms): 352 s on 4 vCPUs (AMD EPYC).", "ωB97X-D3(BJ) single points of a neutral and its cation, with the neutral's Hartree–Fock orbitals and G0W0 levels, in PySCF (9 atoms): 47 s on 4 vCPUs (Intel Xeon)."]}